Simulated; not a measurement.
{"formula": "VOBr", "space_group": "Pmmn", "property": "refractive index and optical absorption", "method": {"name": "r²SCAN+U+rVV10 by independent particles, moved to HSE06's gap, without excitons, local fields, phonons or spin–orbit coupling", "program": "dft", "known_error": "We have no test on magnets, and in our tests on 54 other crystals with direct gaps over 1.2 eV, it missed the refractive index measured below the gap by 3% on average."}, "notes": ["In a magnet one shift for all transitions is crude, and those within an ion's own shell, which colour many such crystals, are missing. Its magnetic order, with its orbitals, has less symmetry than the given structure, and so adds to any difference between polarisations. Domains, or warmth, would average that part out. Local fields would lower the index and the absorption most for light polarised perpendicular to its layers. In our tests on four layered semiconductors, that index less the one within the layers was 0.2 to 0.6 too high, so a large birefringence may be half the real one, and a small one many times too small or of the wrong sign.", "The onsets share the error of HSE06's gap. In our tests on seven magnetic oxides of Ti or V, HSE06's gap was 0.9 to 2.2 eV wider than the measured one.", "The remaining notes are on the crystal's structure and ground state.", "In our tests on oxides, the gap in r²SCAN with a U missed measured ones by 0.5 eV on average, and was about as often too wide as too narrow.", "r²SCAN+U+rVV10 can choose the wrong magnetic order, or give one to a crystal that really has none."], "caution": "Some of these results are doubtful; see the notes after them.", "values": {"refractive_index_at_long_wavelengths": 2.07, "electronic_permittivity": 4.28, "refractive_index_at_589_nm": 2.14, "refractive_index_at_589_nm_by_polarisation": {"along a": 2.22, "along b": 2.07, "along c": 2.13}, "birefringence_at_long_wavelengths": 0.137, "birefringence_at_589_nm": 0.149, "abbe_number": 18, "onset_of_direct_absorption_at_1_per_μm_eV": 3.15, "onset_above_band_gap_eV": 0.34, "onset_of_direct_absorption_at_10_per_μm_eV": 3.32, "direct_absorption_at_589_nm_per_μm": 0, "efficiency_of_an_ideal_solar_cell_0.5_μm_thick_by_direct_absorption_percent": 2.9}, "structure": {"origin_choice": 2, "cell": {"a": 3.418, "b": 3.759, "c": 8.42}, "sites": [["V", "2a", 0.25, 0.25, 0.1069], ["O", "2b", 0.25, 0.75, 0.0401], ["Br", "2b", 0.25, 0.75, 0.6731]], "relaxed_in": "r²SCAN+U+rVV10 (U = 1 eV on V)", "starting_structure": "a measured one from the Crystallography Open Database"}, "ground_state": {"method": "r²SCAN+U+rVV10", "program": "dft", "energy_above_hull_meV_per_atom": 0, "magnetic_order": "antiferromagnetic"}, "notes_on_the_results": {"notes": ["Every transition is moved up by 1.44 eV, which makes the least direct gap 2.94 eV, as in HSE06. The band gap in HSE06 is 2.81 eV, and without phonons nothing is absorbed between the two.", "The transition across r²SCAN+U+rVV10's least direct gap is forbidden or nearly so: its Kane energy 2|p|²/m is under 0.01 eV. No transition at that point up to 3.0 eV higher has a mean Kane energy of 1 eV.", "The polarisations' onsets lie close together: their spread, from where one reaches 1 per μm to where all do, is 0.04 eV.", "Up to 10 eV, the mean ε₂, smoothed, has peaks of 1.0 at 3.3 eV, 2.1 at 4.8 eV and 5.9 at 7.1 eV.", "Sunlight (AM1.5G) offers 3.0 mA/cm² above the band gap of 2.81 eV, of which a film 500 nm thick on a mirror, with no reflection at its front, absorbs 1.3 by direct transitions. With only the radiative loss of a perfect absorber with that gap, a film's efficiency would be 2.9%.", "The order of its spins splits polarisations that the given structure makes alike, so the spread of the onsets is unsure, and the birefringence may owe something to that order.", "The remaining notes are on the crystal's structure and ground state.", "In its magnetic order, a distortion strains the crystal by up to 0.4%, which is averaged out in the structure that is given."]}, "run_times": {"this_property": ["HSE06 single point with band energies (12 atoms, 32 k-points, bands at 3 k-points, spin-polarised): 28 s on 16 vCPUs (AMD EPYC).", "r²SCAN+U+rVV10 single point with independent-particle optics, 2 runs (12 atoms, 192 k-points, spin-polarised): 28 s (1 k-point for the optics, 39 empty bands) and 12 min (64 empty bands) on 16 vCPUs (AMD EPYC).", "Together these used 3.5 vCPU-hours."]}}